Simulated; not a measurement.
{"formula": "Ag3SbI2Cl6", "space_group": "C2/m", "property": "relaxed structure and formation energy", "method": {"name": "r²SCAN+rVV10", "program": "dft"}, "notes": ["The values with spin–orbit coupling rest on a further run, with no atom moved. All the others leave it out.", "The hull is built from a list of measured and predicted phases of these elements, in the same method. Most of those were relaxed by a learned potential and then loosely by DFT, which in a few left the potential's cell as it was.", "In our tests the cohesive energies of 22 transition metals missed by 0.4 eV per atom on average, and a compound carries its elements' errors in proportion.", "A label such as Ag1 counts that element's sites, in the structure's order.", "Our list of phases has no other structure of this formula, so none was compared.", "r²SCAN+rVV10 puts Cu's and Ag's filled d levels too high, so such a compound's gap is typically 1 to 2 eV too narrow, and can close."], "caution": "Some of these results are doubtful; see the notes after them.", "values": {"formation_energy_eV_per_atom": -0.65, "energy_above_hull_meV_per_atom": 53, "cohesive_energy_eV_per_atom": 2.57, "band_gap_eV": 0.53, "gap_is_direct": true, "least_direct_gap_eV": 0.53, "density_g_per_cm3": 4.67, "volume_Å3_per_atom": 27.05, "magnetic_order": "none", "formation_energy_with_spin_orbit_eV_per_atom": -0.642, "band_gap_with_spin_orbit_eV": 0.46, "least_direct_gap_with_spin_orbit_eV": 0.46, "dimensions_of_bonding": 3, "is_polar": false, "nearest_neighbours_Å": {"Sb–Cl": 2.43, "Ag–I": 2.79}, "neighbours": {"Ag1": "2 I at 2.79 Å and 4 Cl at 2.86 Å [AgI₂Cl₄ octahedron, angles 81 to 99°]", "Ag2": "2 I at 2.82 Å and 4 Cl (2 at 2.89 and 2 at 2.97 Å) [AgI₂Cl₄ octahedron, uneven bonds, angles 72 to 108°]", "Sb": "6 Cl at 2.43 Å [SbCl₆ octahedron]", "I": "3 Ag (1 at 2.79 and 2 at 2.82 Å)", "Cl1": "1 Sb at 2.43 Å and 2 Ag at 2.89 Å", "Cl2": "1 Sb at 2.43 Å and 2 Ag at 2.86 and 2.97 Å"}, "shortest_distances_of_other_pairs_Å": {"Ag–Ag": 3.9}, "lowest_mixture_of_other_formulas": [{"formula": "AgCl", "space_group": "Fm-3m", "share_of_atoms": 0.5, "formation_energy_eV_per_atom": -0.673, "structure_is_from": "the Materials Project"}, {"formula": "SbCl3", "space_group": "Pnma", "share_of_atoms": 0.333, "formation_energy_eV_per_atom": -1.099, "structure_is_from": "the Materials Project"}, {"formula": "I2", "share_of_atoms": 0.167}], "energy_above_that_mixture_meV_per_atom": 53}, "structure": {"cell": {"a": 14.326, "b": 7.79, "c": 5.823, "beta": 92.83}, "sites": [["Ag", "2a", 0, 0, 0], ["Ag", "4f", 0.25, 0.25, 0.5], ["Sb", "2d", 0, 0.5, 0.5], ["I", "4i", 0.1841, 0, 0.1823], ["Cl", "4i", 0.3667, 0, 0.7418], ["Cl", "8j", 0.0722, 0.2765, 0.7381]], "relaxed_in": "r²SCAN+rVV10", "before_relaxation": {"source": "a calculated one from the Alexandria database", "space_group": "C2/m", "cell": {"a": 15.666, "b": 7.986, "c": 6.465, "beta": 106.17}, "sites": [["Ag", "2a", 0, 0, 0], ["Ag", "4f", 0.25, 0.25, 0.5], ["Sb", "2d", 0, 0.5, 0.5], ["I", "4i", 0.177, 0, 0.2102], ["Cl", "4i", 0.3957, 0, 0.7184], ["Cl", "8j", 0.0853, 0.284, 0.7288]]}}, "notes_on_the_results": {"notes": ["DFT reaches this structure both by itself and after a learned potential has taken the relaxation's first steps. No distortion of lower symmetry was looked for, except any that an order of spins or orbitals brings, so the crystal may be unstable against one.", "With a gap as narrow as this crystal's, r²SCAN+rVV10 can put the wrong valley lowest, as it does in Ge.", "The crystal's relaxation moved far from the starting structure.", "Through its 2 I and 4 Cl, Ag1 shares corners with 8 Ag (Ag–I/Cl–Ag 122 to 123°) and 4 Sb. Through its 2 I and 4 Cl, Ag2 shares edges with 2 Ag and 2 Sb, and corners with 4 Ag (Ag–I/Cl–Ag 122 to 123°). Through its 6 Cl, Sb shares edges with 4 Ag, and corners with 4 Ag.", "The formation energy is relative to fcc Ag, rhombohedral Sb, solid I₂ and Cl₂ molecules.", "No lower state came from starting with parallel or opposed spins.", "The band gap is direct, at the zone-boundary point k = (1, 0, −0.5). Here k is in the reciprocal axes of the conventional cell.", "Spin–orbit coupling changes the gap by at most a third, and on average narrows the direct gaps by under a third of the least one, so the bands are taken not to be inverted by it."], "on_the_method": {"known_error": "On compounds with a large volume per atom in our tests, it missed measured formation enthalpies by 0.06 eV per atom and volumes by 1.7% on average. Its competing phases and elements may have used any of our builds. Put on one zero, their energies agreed within 0.13 meV per atom in nine of ten, but about one magnetic run in fifty ended in another state."}}, "run_times": {"relaxation_and_ground_state": ["The learned potential PET-MAD, first guess at the structure, which DFT may not use (12 atoms): 14 s on 4 vCPUs (AMD EPYC).", "r²SCAN+rVV10 single point, 4 runs (12 atoms): from 18 s (48 k-points) to 25 s (24 k-points, spin-polarised) on 4 vCPUs (Intel Xeon), summing to 88 s.", "r²SCAN+rVV10 single point, 4 runs (12 atoms): from 8 s (120 k-points) to 13 s (48 k-points, spin-polarised, light settings) on 16 vCPUs (Intel Xeon), summing to 44 s.", "r²SCAN+rVV10 relaxation, 4 runs (12 atoms): from 10 s (60 k-points, 2 steps) to 22 s (60 k-points, 8 steps) on 16 vCPUs (Intel Xeon), summing to 55 s.", "r²SCAN+rVV10 single point with band energies (12 atoms, 72 k-points, bands at 122 k-points): 25 s on 16 vCPUs (Intel Xeon).", "r²SCAN+rVV10 single point with band energies (12 atoms, 72 k-points, bands at 5 k-points): 34 s on 4 vCPUs (Intel Xeon).", "r²SCAN+rVV10+SOC single point with band energies, 2 runs (12 atoms, 48 k-points): 22 s (bands at 10 k-points) and 25 s (with a search for the band edges over many further k-points) on 16 vCPUs (Intel Xeon).", "Together these used 55 vCPU-minutes."]}}